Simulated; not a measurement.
{"step": "Si–Ge + H₂ → Si–H + H–Ge", "site": "a vacancy of O", "place": "0.5 Å into the amorphous SiO₂ from interface 1, Ge(001) under SiO₂", "stack": "SiO₂ on Ge(001)", "series": ["the reactions of one O vacancy (at O147, a vacancy of O) in a stack of SiO₂ on Ge(001), by the reagent"], "model": "The clean cell has 201 atoms and is 11.4 × 11.4 Å in the plane. It repeats 17 Å of Ge and 12 Å of amorphous SiO₂, with no vacuum. In the plane the Ge has r²SCAN's lattice constant (a = 5.677 Å). The film is one small, fully bonded network of about 2.2 g/cm³, which stands in for the glass. The channel's atoms with one, two and three bonds to O number 2, 5 and 0 at interface 1, and 2, 6 and 0 at interface 2. The cell is one of 48 networks that were annealed by switching bonds under a model of springs, with four H atoms on chosen sorts of site. The learned potential PET-MAD relaxed the lowest, and r²SCAN chose among eight for a low energy, a clean gap, a small field in the channel and a usual density. The cell was aged until 47 anneals and pushes with PET-MAD proposed nothing that r²SCAN put 0.01 eV lower. r²SCAN then relaxed its atoms and its period. A real interface has many local structures, and this is only one.", "method": "Plane-wave PAW DFT in our DFT code, with waves that fade out about a cutoff of 510 eV and end at 561, the one k-point (¼, ¼, ¼) and 0.01 eV of Gaussian smearing. A model of springs sketched routes for this step, with its possible partners and the sides from which they meet. A learned potential followed those, and proposed 2 routes. The meta-GGA r²SCAN took a single point at each one's top, and relaxed the ends of each, with all atoms free in a fixed lattice. It ran a climbing-image nudged elastic band of five inner images on 2 of them, and the one with about the lowest top is given, with a preference for the named bonds and for low ends. The screened hybrid HSE06 then relaxed that route's ends and band again. The values in the double range-separated hybrid HISS are single points on HSE06's structures. The values in r²SCAN+rVV10 and the GGA RPBE are single points on r²SCAN's structures. The periodic images of each stage's fitted dipole are removed by this study's own model of layered dielectrics. Every functional's start, top and end were solved with a search for lower electronic states. This is one step at one site of one model, and another mechanism can be lower. The energies have no vibrations, tunnelling or temperature.", "known_errors": "Against 10 measured activation energies of H₂'s reaction with dangling bonds and of the H's loss, with zero-point terms, HSE06 was 0.35 eV off on average (16% of their size). That missed our marks, but beat predicting no change between like cases. The others' mean misses were: HISS 0.36 eV (17%), r²SCAN 0.39 eV (18%). At the Si and Ge of a channel, its barriers counted from H₂ in the gas were on average 0.33 eV too low (21%), and its energies to free an H atom 0.48 eV too high (18%). Some of the measured barriers count from H₂ dissolved in the oxide, which could move that first error by 0.1 eV (6%) either way. Those are all in Si, SiGe, SiC or SiO₂, and no other material's, passivant's or step's energy was checked. In 162 cases drawn at random, a wider search from another seed found a top over 0.1 eV lower in r²SCAN for 11, by up to 1.05 eV (65% of its barrier). In 124 cases, VASP's r²SCAN barrier on the same structures differed by 0.01 eV on average (0.9%). A site alone was relaxed once from the clean stack's structure, with no search for lower forms. ", "notes": ["In HSE06 and r²SCAN the program warned that an end may lie above its minimum, which would make the barrier from it too low.", "In HSE06 and r²SCAN an atom over 5 Å away moves by over 0.4 Å between the ends, so the energies may include a change in the stack itself.", "In HSE06 the path passes a well of at least 0.73 eV, so it is more than one step, and only one of its tops was climbed.", "In HSE06 the path dips at least 0.20 eV under its start on that side of the top, so the barrier from that dip is higher.", "In r²SCAN the path passes a well of at least 0.41 eV, so it is more than one step, and only one of its tops was climbed.", "In r²SCAN the path dips at least 0.24 eV under its start on that side of the top, so the barrier from that dip is higher.", "In r²SCAN another route's start, with the reactants placed otherwise, lies 0.40 eV under this one's, so the barrier from there is that much higher."], "conventions": "The reaction energy is the end's less the start's. Each is this route's own local minimum, with the reactants or the products side by side, and their lowest form can lie well under it. Atoms keep their numbers in the clean stack, but for added ones and the site's own H, which follow those, and z runs across the layers. Each near atom is given in one periodic image, so a bond may cross the cell's edge. An IAO charge is an atom's charge in our DFT code's intrinsic atomic orbitals.", "bonds_in_HSE06": {"broken": ["Ge93–Si115", "H202–H203"], "formed": ["Ge93–H203", "Si115–H202"]}, "barrier_eV": {"HSE06": 1.0, "HISS": 0.96, "r²SCAN": 0.94, "r²SCAN+rVV10": 0.95, "RPBE": 1.06}, "reverse_barrier_eV": {"HSE06": 1.71, "HISS": 1.91, "r²SCAN": 1.64, "r²SCAN+rVV10": 1.62, "RPBE": 1.41}, "reaction_energy_eV": {"HSE06": -0.7, "HISS": -0.95, "r²SCAN": -0.71, "r²SCAN+rVV10": -0.68, "RPBE": -0.35}, "eV over the neutral site alone and H₂ in the gas": {"start": {"HSE06": 0.95, "HISS": 0.95, "r²SCAN": 0.94, "r²SCAN+rVV10": 0.85, "RPBE": 1.23}, "top": {"HSE06": 1.96, "HISS": 1.91, "r²SCAN": 1.88, "r²SCAN+rVV10": 1.79, "RPBE": 2.3}, "end": {"HSE06": 0.25, "HISS": 0.0, "r²SCAN": 0.24, "r²SCAN+rVV10": 0.17, "RPBE": 0.88}}, "agreement_of_the_functionals": {"spread_of_the_barrier": "0.12 eV, or 12% of HSE06's barrier", "all_give_the_reaction_energy_one_sign": true}, "paths": {"HSE06": {"distance_along_it_angstrom": [0.0, 1.38, 3.18, 4.6, 6.11, 7.46, 8.66], "uncorrected_energy_eV": [0.0, 0.53, 0.05, -0.2, 1.02, -0.26, -0.7], "lengths_angstrom": {"Ge93–Si115": [2.5, 2.55, 3.06, 3.07, 3.23, 3.61, 3.52], "Ge93–H203": [2.61, 2.53, 2.47, 2.49, 2.2, 1.51, 1.53], "Si115–H202": [2.35, 2.47, 2.98, 2.95, 1.86, 1.47, 1.47], "H202–H203": [0.75, 1.27, 2.23, 1.95, 0.82, 1.66, 2.23]}}, "r²SCAN": {"distance_along_it_angstrom": [0.0, 0.76, 1.53, 4.05, 5.79, 7.62, 9.85], "uncorrected_energy_eV": [0.0, 0.1, 0.0, 0.17, -0.24, 0.95, -0.71], "lengths_angstrom": {"Ge93–Si115": [2.51, 2.5, 2.51, 3.06, 3.09, 3.25, 3.55], "Ge93–H203": [2.62, 2.95, 2.62, 2.45, 2.51, 2.19, 1.53], "Si115–H202": [2.36, 2.54, 2.36, 2.59, 3.21, 1.87, 1.47], "H202–H203": [0.75, 0.74, 0.74, 1.62, 2.22, 0.83, 2.24]}}}, "hydrogen's_vibrations_in_r²SCAN": {"moving_atoms_with_all_others_held": ["H202", "H203"], "harmonic_modes_per_cm": {"start": [484, 563, 605, 617, 788, 4260], "top": ["235i", 436, 826, 920, 1374, 3061], "end": [608, 741, 799, 973, 2110, 2239], "H₂ in the gas": [4437]}, "zero_point_energy_to_add_eV": {"barrier": {"H": -0.043, "D": -0.031}, "top_over_H₂_in_the_gas": {"H": 0.14, "D": 0.1}, "reverse_barrier": {"H": -0.053, "D": -0.037}, "reaction_energy": {"H": 0.009, "D": 0.007}}}, "rates": {"about": "Estimates as (kT/h) exp(−barrier/kT), with any zero-point term above, and with no entropy or tunnelling. They are for atoms that already lie as at that end, so the supply of a reactant isn't in them. A barrier under 0.15 eV has none, nor has a path with no top between its ends, or an end that is held or that lies over a dip. The isotope ratio is from the harmonic partition functions of the modes above. An error of 0.1 eV is a factor of 18 at 125 °C, and of 6 at 400 °C.", "reverse at 125 °C": {"log10_per_second": {"HSE06": -8.1, "HISS": -10.6, "r²SCAN": -7.2, "r²SCAN+rVV10": -6.9, "RPBE": -4.3}, "spread_in_decades": 6.3, "rate_over_that_with_D_for_every_moving_H": 1.6}, "reverse at 400 °C": {"log10_per_second": {"HSE06": 0.7, "HISS": -0.8, "r²SCAN": 1.3, "r²SCAN+rVV10": 1.4, "RPBE": 3.0}, "spread_in_decades": 3.8, "rate_over_that_with_D_for_every_moving_H": 1.4}}, "electrons_in_HSE06": {"gap of Ge, eV": 0.67, "start": {"iao_charges": {"H202": 0.07, "H203": -0.04, "Si115": 1.5, "Ge93": 0.38}}, "top": {"iao_charges": {"H202": 0.12, "H203": 0.0, "Si115": 1.75, "Ge93": 0.21}, "localised orbitals over the valence edge of Ge": [{"eV": -0.6, "spin": "both", "filling": 1.0, "largest_shares": {"Ge93": 0.2, "Ge87": 0.08, "Ge82": 0.06, "H203": 0.05}}]}, "end": {"iao_charges": {"H202": -0.22, "H203": -0.09, "Si115": 1.56, "Ge93": 0.58}}}, "ends_in_HSE06": {"start": [{"atom": "H202", "bonds_angstrom": {"H203": 0.749}}, {"atom": "H203", "bonds_angstrom": {"H202": 0.749}}, {"atom": "Si115", "bonds_angstrom": {"O173": 1.598, "O141": 1.606, "O189": 1.612, "Ge93": 2.5}, "bond_angles_degrees": [102.3, 108.0, 110.2, 111.6, 112.1, 112.7]}, {"atom": "Ge93", "bonds_angstrom": {"O195": 1.811, "Si115": 2.5, "Ge82": 2.517, "Ge87": 2.544}, "bond_angles_degrees": [96.7, 104.5, 107.5, 111.2, 113.1, 123.6]}], "end": [{"atom": "H202", "bonds_angstrom": {"Si115": 1.471}}, {"atom": "H203", "bonds_angstrom": {"Ge93": 1.53}}, {"atom": "Si115", "bonds_angstrom": {"H202": 1.471, "O189": 1.601, "O141": 1.605, "O173": 1.608}, "bond_angles_degrees": [104.2, 106.5, 111.1, 111.3, 111.5, 111.8]}, {"atom": "Ge93", "bonds_angstrom": {"H203": 1.53, "O195": 1.798, "Ge87": 2.426, "Ge82": 2.446}, "bond_angles_degrees": [96.9, 107.1, 109.0, 109.5, 113.5, 120.4]}]}, "near_atoms_in_HSE06_angstrom": {"start": {"H203": [0.41, 0.7, -1.27], "H202": [-0.03, 1.05, -0.77], "Si115": [1.09, -0.28, 0.83], "Ge93": [0.01, -1.83, -0.8], "O152": [-1.51, 2.44, -0.82], "O173": [2.42, 0.3, 0.15], "O141": [1.41, -1.05, 2.2], "O189": [0.09, 0.89, 1.31], "Ge82": [-1.39, -0.64, -2.52], "Ge90": [-2.61, 1.15, -1.39], "O195": [-1.0, -2.93, 0.22], "O139": [-2.12, 2.02, 2.04], "O176": [-3.19, 0.45, 0.15], "Si102": [-0.61, 1.75, 2.47], "Ge94": [3.06, 1.11, -1.31], "Ge95": [-0.17, 3.46, -1.4], "O175": [0.91, 3.71, 0.01], "Ge85": [1.43, 2.24, -2.77], "Si108": [1.97, -2.52, 2.54], "Ge77": [-0.02, 0.75, -4.08], "O154": [0.86, -3.55, 2.06], "Si109": [-0.47, -4.02, 1.29], "O174": [-0.55, 1.04, 3.92], "O160": [3.33, -2.7, 1.7], "Ge87": [1.31, -3.3, -2.43], "Ge86": [4.25, -0.59, -2.57], "O136": [-0.04, -5.36, 0.49]}, "top, those over 0.1 Å from the start": {"H203": [0.0, 0.0, 0.0], "H202": [-0.21, 0.78, 0.17], "Si115": [1.29, 0.24, 1.13], "Ge93": [0.19, -1.98, -0.94], "O152": [-1.24, 2.03, -0.88], "O173": [2.51, 0.41, 0.19], "O141": [1.14, -1.0, 2.08], "O189": [0.83, 1.5, 1.95], "Ge82": [-1.36, -0.85, -2.58], "Ge90": [-2.57, 0.95, -1.43], "O195": [-1.01, -2.95, 0.11], "O139": [-1.76, 1.93, 1.8], "Si102": [-0.48, 2.02, 2.74], "Ge94": [3.1, 1.02, -1.42], "Ge95": [-0.13, 3.32, -1.4], "O175": [0.8, 3.65, 0.1], "Ge85": [1.43, 2.11, -2.8], "Si108": [1.85, -2.43, 2.43], "Ge77": [-0.05, 0.63, -4.09], "O174": [-0.7, 1.17, 4.08], "O160": [3.23, -2.49, 1.61], "Ge87": [1.27, -3.52, -2.59], "Ge86": [4.22, -0.75, -2.63]}, "end, those over 0.1 Å from the start": {"H203": [1.22, -1.51, -0.61], "H202": [-0.02, 0.22, 0.06], "Si115": [1.1, 0.26, 1.01], "Ge93": [0.03, -2.23, -1.24], "O152": [-1.45, 2.23, -0.88], "O173": [2.51, 0.41, 0.25], "O141": [1.09, -1.01, 1.99], "O189": [0.83, 1.51, 1.98], "Ge82": [-1.4, -0.77, -2.59], "Ge90": [-2.59, 0.97, -1.35], "O195": [-0.95, -2.91, 0.11], "O139": [-1.79, 1.98, 1.83], "Si102": [-0.48, 2.01, 2.74], "Ge94": [3.08, 1.0, -1.32], "Ge95": [-0.16, 3.32, -1.38], "O175": [0.77, 3.66, 0.11], "Ge85": [1.42, 2.08, -2.74], "Si108": [1.85, -2.36, 2.41], "Ge77": [-0.02, 0.64, -4.09], "O174": [-0.73, 1.17, 4.09], "O160": [3.24, -2.44, 1.62], "Ge87": [1.3, -3.69, -2.69], "Ge86": [4.19, -0.75, -2.59]}}, "other_routes_in_r²SCAN": ["Its top lies 0.47 eV over the given one's."], "run_times": ["r²SCAN relaxation in our DFT code (201 atoms): 65 s on 16 vCPUs (AMD EPYC).", "r²SCAN single point with a search for lower states in our DFT code, 2 runs (200 to 201 atoms): 143 to 359 s each on 16 vCPUs (AMD EPYC, Intel Xeon).", "sketches of the reaction's routes from a model of springs: 5 s on 2 vCPUs (AMD EPYC).", "searches for saddles and their ends with a learned potential, and not DFT (202 atoms): 25 s on one shared H100.", "r²SCAN single point in our DFT code, 2 runs (202 atoms): 93 to 113 s each on 16 vCPUs (Intel Xeon).", "r²SCAN relaxation of a reaction's end in our DFT code, 6 runs (202 atoms): 117 to 777 s each on 16 vCPUs (AMD EPYC, Intel Xeon).", "r²SCAN elastic band in our DFT code, 2 runs (202 atoms): 1,445 to 5,725 s each on 16 vCPUs (AMD EPYC, Intel Xeon).", "r²SCAN single point with a search for lower states in our DFT code, 3 runs (202 atoms): 14 s each on one H100.", "r²SCAN relaxation of a reaction's end in our DFT code (200 atoms): 13 s on one H100.", "HSE06 relaxation in our DFT code (201 atoms): 404 s on 16 vCPUs (AMD EPYC).", "HSE06 single point with a search for lower states in our DFT code (201 atoms): 45 s on one H200.", "HSE06 relaxation of a reaction's end in our DFT code (202 atoms): 381 s on 16 vCPUs (AMD EPYC).", "HSE06 relaxation of a reaction's end in our DFT code, 2 runs (200 to 202 atoms): 17 to 19 s each on one H100.", "HSE06 elastic band in our DFT code (202 atoms): 157 s on one H100.", "HSE06 single point with a search for lower states in our DFT code, 4 runs (200 to 202 atoms): 40 to 42 s each on one H100.", "HISS single point with a search for lower states in our DFT code, 4 runs (200 to 202 atoms): 53 to 61 s each on one H100.", "HISS single point with a search for lower states in our DFT code (201 atoms): 64 s on one H200.", "RPBE single point with a search for lower states in our DFT code, 4 runs (200 to 202 atoms): 12 to 14 s each on one H100.", "RPBE single point with a search for lower states in our DFT code (201 atoms): 206 s on 16 vCPUs (Intel Xeon).", "r²SCAN+rVV10 single point with a search for lower states in our DFT code, 4 runs (200 to 202 atoms): 14 to 16 s each on one H100.", "r²SCAN+rVV10 single point with a search for lower states in our DFT code (201 atoms): 359 s on 16 vCPUs (AMD EPYC 9755).", "r²SCAN displacements of hydrogen in our DFT code, 3 runs (202 atoms): 921 to 1,350 s each on 16 vCPUs (AMD EPYC, Intel Xeon)."]}